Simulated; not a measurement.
{"material": "amorphous SiO₂/largely crystalline HfO₂ with an oxide layer of 75% Al and 25% Nb", "family": "dipole layers between amorphous silica and largely crystalline hafnia", "design": {"dopant": "Nb", "codopant": "Al", "share": 75}, "added_cations_1e14_per_cm2": {"Al": 5.44, "Nb": 1.81}, "method": "Learned potentials made this structure. NEP89 quenched the two films, and PET-MAD relaxed them, and then, with every mass set to 25 u, melted the middle of the stack at 5000 K, held it at 3200 K for 4.5 ps, cooled it to 1400 K in 9 ps and then to 100 K, and relaxed it. r²SCAN at 500 eV (PAW, Γ point, dipole correction) then relaxed it for up to 12 steps, towards 0.12 eV/Å. Atoms tagged 0 stayed where the potentials put them, and those tagged 2 moved as one body. The undoped stacks' and crystalline oxides' values were calculated beforehand in the DFT code, with the same PAW files. A threshold shift is the vacuum step of a blank, which is the same stack with a layer of HfO₂, less this stack's.", "check_against_measurements": "This method missed its check: for six elements, differences between mean shifts were 0.32 V off, where 0.25 was allowed and predicting no change gives 0.44. That supports a large change's direction, and not its size. The other quantities are unchecked. Measured with Al alone, in other stacks: +40 mV for each 10¹⁴/cm² (Suarez-Segovia et al., IEEE Electron Device Letters), and +0.12 V for 0.56 nm of its oxide (Zheng et al., IEEE Transactions on Electron Devices, 2022). No measured shift was compared for Nb.", "limits": "There is no silicon channel, gate metal or fixed charge, and the layer was put at the interface by hand. The potentials have no explicit long-range electrostatics. PET-MAD's energies favour large dipoles more than r²SCAN's do, so it probably exaggerates differences between layers. The slab's free faces can set its gap. The melt's height is fixed by an assumed volume for each oxide, which the added thickness mostly repeats.", "note": "This is one small glass. Its step scatters from glass to glass by 0.6 to 1.2 V, depending on the layer, so only the mean of many is a prediction. A state's shares are as the DFT code divides it among the atoms, and another division would give other shares.", "zero_of_the_shifts": "The blank only adds HfO₂ to HfO₂, which should shift nothing, yet its vacuum step lies 0.26 ± 0.05 V from that of the stack with no layer, for an unknown cause. So the zero of these shifts is unsure by about that much, and those from the blank were mostly more negative than the measured ones.", "threshold_shift_of_all_cells_V": {"mean": 0.291, "standard_error": 0.074, "cells": 128, "mean_from_the_stack_with_no_layer": 0.556}, "r2SCAN": {"vacuum_step_hafnia_less_silica_eV": -1.823, "slab_gap_eV": 3.89, "highest_filled_state_shares": {"O": 0.95, "Si": 0.0, "Hf": 0.02, "Al": 0.02, "Nb": 0.01}, "lowest_empty_state_shares": {"O": 0.36, "Si": 0.01, "Hf": 0.36, "Al": 0.01, "Nb": 0.26}, "threshold_shift_V": -0.563, "largest_force_left_eV_per_angstrom": 0.111, "dopants": {"Al": {"effective_coordination_number": 4.29, "oxygen_bond_angstrom": 1.812, "share_of_its_oxygens_on_Si": 0.14, "share_of_its_oxygens_on_Hf": 0.76}, "Nb": {"effective_coordination_number": 4.33, "oxygen_bond_angstrom": 1.877, "share_of_its_oxygens_on_Si": 0.2, "share_of_its_oxygens_on_Hf": 0.7}}, "Si_O_Si_bridges": 44, "oxygens_on_one_Si": 8, "O_O_bonds": 0}, "structure_from_the_learned_potentials": {"cell_angstrom": [10.5, 10.5, 29.0], "elements": "O Si Si Si O O O Si O O O Si Si O Si O Si Si Si O Si O O Si O O O Si Si O O O O O Si O O Si O O Si O O O O Si O O Si O O O O Si O Si O O O Si Si O O Si O O O O O O O O Hf O O Hf O O O O Hf O O Hf Hf O Hf O O O Hf O Hf O O O O O Hf O Hf O O O Hf O O Hf O O Hf Hf O O Hf O O O O Hf Hf O O O O Hf O Hf O O Hf O O O Hf O O O Hf O Hf O O Hf O Al O O O Al O O O O O Al Nb O Al O Nb O O Al O Al", "tags": "1110001111100100011011100101100111000101100000110010101100000111001000012121221112122112221111122121211122121111212222112211112222121122222211211111111111111111111111", "positions_angstrom": [[5.808, 1.211, 12.839], [4.614, 4.408, 11.423], [6.54, 7.192, 9.287], [1.159, 3.825, 6.097], [6.919, 7.622, 6.113], [6.469, 1.469, 6.334], [0.05, 4.321, 10.137], [10.322, 4.462, 11.767], [2.19, 6.968, 14.13], [7.912, 2.304, 10.9], [3.347, 8.578, 11.237], [8.874, 3.632, 6.423], [10.361, 4.846, 8.598], [3.7, 2.019, 16.416], [3.841, 4.795, 5.901], [1.033, 4.197, 7.684], [7.846, 0.888, 7.012], [8.144, 0.856, 10.162], [3.252, 9.978, 10.335], [4.77, 3.497, 5.502], [7.402, 5.64, 11.564], [9.756, 0.688, 10.23], [0.91, 5.13, 12.76], [8.081, 8.376, 6.997], [1.217, 0.791, 8.334], [8.906, 5.223, 11.917], [1.856, 8.238, 7.515], [7.06, 0.186, 12.672], [0.484, 10.469, 9.511], [8.982, 2.022, 6.716], [10.392, 9.069, 8.966], [6.22, 4.497, 11.583], [5.59, 7.814, 10.45], [6.963, 6.767, 12.605], [2.26, 1.358, 7.231], [3.602, 4.779, 7.5], [3.718, 9.927, 8.724], [8.533, 2.461, 12.436], [2.317, 4.683, 5.309], [6.231, 0.755, 16.054], [4.247, 1.519, 12.488], [7.567, 8.204, 8.556], [1.594, 2.268, 6.082], [10.159, 4.002, 5.471], [4.715, 6.122, 5.579], [6.066, 3.047, 6.385], [4.08, 5.935, 11.707], [7.291, 10.287, 11.089], [0.318, 7.854, 7.99], [0.245, 6.421, 8.764], [1.673, 10.233, 10.558], [8.157, 9.908, 6.456], [3.287, 0.952, 13.66], [4.162, 3.597, 8.442], [4.071, 3.126, 12.26], [4.548, 7.501, 11.665], [7.372, 3.883, 5.861], [3.384, 2.216, 8.044], [7.768, 0.681, 8.597], [3.17, 9.232, 7.348], [5.41, 7.195, 6.589], [4.094, 4.058, 9.941], [7.46, 6.091, 10.003], [1.303, 5.618, 14.319], [5.585, 6.609, 8.104], [2.811, 0.039, 6.455], [4.02, 0.687, 11.082], [9.612, 7.793, 6.869], [8.996, 4.578, 7.745], [4.389, 8.449, 6.657], [5.712, 3.369, 7.957], [4.716, 8.016, 13.211], [4.272, 10.485, 23.263], [0.155, 8.762, 16.479], [5.745, 10.486, 21.878], [3.626, 10.388, 19.478], [2.98, 8.743, 23.635], [8.265, 6.985, 21.683], [6.541, 3.521, 18.594], [7.053, 8.691, 20.064], [0.882, 1.776, 18.049], [8.268, 3.486, 21.685], [7.612, 9.468, 17.749], [4.273, 3.486, 23.265], [6.857, 5.239, 22.169], [3.152, 9.581, 15.523], [0.363, 5.19, 18.387], [5.74, 6.987, 21.876], [0.174, 1.735, 23.686], [0.173, 8.737, 23.688], [5.47, 1.994, 17.544], [1.737, 5.176, 20.009], [8.257, 3.527, 19.592], [9.852, 3.216, 18.317], [4.688, 3.851, 14.785], [3.019, 10.487, 21.677], [5.42, 8.735, 23.691], [1.996, 8.766, 20.086], [9.525, 3.486, 23.266], [6.705, 5.741, 15.258], [1.606, 5.24, 22.164], [9.624, 8.518, 19.607], [1.543, 6.983, 18.21], [5.292, 10.481, 18.312], [1.61, 1.738, 22.162], [0.489, 6.989, 21.873], [6.927, 9.552, 13.808], [6.86, 1.736, 22.171], [1.722, 2.0, 19.922], [5.859, 8.501, 16.136], [2.666, 8.819, 13.838], [8.199, 6.941, 19.434], [5.745, 3.487, 21.878], [7.054, 5.274, 20.088], [1.609, 8.738, 22.161], [0.494, 10.488, 21.872], [0.171, 5.237, 23.688], [5.418, 5.237, 23.691], [9.391, 6.538, 17.664], [3.151, 3.603, 19.47], [9.522, 6.987, 23.265], [8.271, 10.48, 21.685], [4.305, 8.374, 18.969], [10.488, 6.002, 15.199], [4.269, 1.928, 19.333], [8.341, 10.227, 19.536], [3.017, 3.488, 21.681], [9.527, 10.484, 23.264], [8.231, 5.239, 23.639], [8.234, 1.738, 23.64], [0.698, 8.95, 18.426], [2.977, 5.242, 23.635], [6.921, 3.042, 16.298], [7.618, 1.599, 19.934], [6.858, 8.736, 22.168], [3.013, 6.996, 21.679], [0.492, 3.489, 21.873], [2.981, 1.739, 23.634], [4.27, 6.988, 23.264], [5.421, 1.736, 23.691], [3.024, 6.971, 19.613], [4.306, 5.379, 19.716], [8.231, 8.736, 23.641], [6.471, 7.533, 14.416], [10.061, 2.959, 12.336], [9.671, 7.274, 16.04], [7.686, 3.401, 13.442], [6.449, 6.811, 18.242], [10.067, 0.322, 18.593], [0.206, 10.218, 15.36], [2.141, 10.483, 18.201], [4.421, 4.171, 17.568], [9.512, 5.284, 19.819], [1.19, 1.082, 16.034], [0.91, 9.656, 13.892], [3.423, 3.813, 16.084], [6.505, 3.958, 14.831], [9.068, 0.289, 15.62], [5.852, 8.615, 17.968], [8.427, 0.977, 13.062], [7.458, 9.945, 15.844], [1.858, 3.674, 17.834], [2.121, 4.51, 15.171], [5.749, 5.164, 18.665], [8.299, 8.027, 15.269], [2.895, 0.802, 15.417]]}, "structure_after_r2SCAN": {"cell_angstrom": [10.5, 10.5, 29.0], "elements": "O Si Si Si O O O Si O O O Si Si O Si O Si Si Si O Si O O Si O O O Si Si O O O O O Si O O Si O O Si O O O O Si O O Si O O O O Si O Si O O O Si Si O O Si O O O O O O O O Hf O O Hf O O O O Hf O O Hf Hf O Hf O O O Hf O Hf O O O O O Hf O Hf O O O Hf O O Hf O O Hf Hf O O Hf O O O O Hf Hf O O O O Hf O Hf O O Hf O O O Hf O O O Hf O Hf O O Hf O Al O O O Al O O O O O Al Nb O Al O Nb O O Al O Al", "tags": "1110001111100100011011100101100111000101100000110010101100000111001000012121221112122112221111122121211122121111212222112211112222121122222211211111111111111111111111", "positions_angstrom": [[5.882, 1.165, 12.8], [4.652, 4.339, 11.402], [6.569, 7.16, 9.265], [1.159, 3.825, 6.097], [6.919, 7.622, 6.113], [6.469, 1.469, 6.334], [0.102, 4.255, 10.086], [10.388, 4.388, 11.698], [2.296, 6.89, 13.968], [7.97, 2.279, 10.868], [3.402, 8.536, 11.243], [8.874, 3.632, 6.423], [10.361, 4.846, 8.598], [3.849, 1.895, 16.241], [3.841, 4.795, 5.901], [1.033, 4.197, 7.684], [7.846, 0.888, 7.012], [8.19, 0.831, 10.133], [3.288, 9.936, 10.323], [4.77, 3.497, 5.502], [7.447, 5.519, 11.478], [9.797, 0.673, 10.234], [1.009, 5.065, 12.634], [8.081, 8.376, 6.997], [1.217, 0.791, 8.334], [8.964, 5.143, 11.823], [1.856, 8.238, 7.515], [7.126, 0.139, 12.603], [0.519, 10.451, 9.513], [8.982, 2.022, 6.716], [10.392, 9.069, 8.966], [6.264, 4.375, 11.524], [5.645, 7.79, 10.44], [6.99, 6.629, 12.525], [2.26, 1.358, 7.231], [3.602, 4.779, 7.5], [3.718, 9.927, 8.724], [8.638, 2.397, 12.377], [2.317, 4.683, 5.309], [6.369, 0.647, 15.877], [4.325, 1.45, 12.42], [7.567, 8.204, 8.556], [1.594, 2.268, 6.082], [10.159, 4.002, 5.471], [4.715, 6.122, 5.579], [6.066, 3.047, 6.385], [4.156, 5.876, 11.696], [7.335, 10.248, 11.03], [0.318, 7.854, 7.99], [0.245, 6.421, 8.764], [1.713, 10.186, 10.554], [8.157, 9.908, 6.456], [3.357, 0.821, 13.542], [4.162, 3.597, 8.442], [4.101, 3.047, 12.216], [4.621, 7.438, 11.643], [7.372, 3.883, 5.861], [3.384, 2.216, 8.044], [7.768, 0.681, 8.597], [3.17, 9.232, 7.348], [5.41, 7.195, 6.589], [4.071, 4.042, 9.94], [7.466, 6.01, 9.93], [1.44, 5.532, 14.175], [5.585, 6.609, 8.104], [2.811, 0.039, 6.455], [4.113, 0.628, 11.018], [9.612, 7.793, 6.869], [8.996, 4.578, 7.745], [4.389, 8.449, 6.657], [5.712, 3.369, 7.957], [4.81, 7.954, 13.174], [4.479, 10.347, 23.018], [0.293, 8.662, 16.271], [5.951, 10.348, 21.634], [3.795, 10.25, 19.263], [3.186, 8.605, 23.391], [8.471, 6.846, 21.439], [6.669, 3.375, 18.443], [7.225, 8.559, 19.823], [1.035, 1.662, 17.832], [8.474, 3.347, 21.44], [7.812, 9.315, 17.544], [4.479, 3.348, 23.021], [7.063, 5.1, 21.925], [3.229, 9.446, 15.374], [0.529, 5.075, 18.132], [5.946, 6.849, 21.631], [0.38, 1.597, 23.442], [0.379, 8.599, 23.444], [5.63, 1.859, 17.362], [1.915, 5.049, 19.757], [8.436, 3.401, 19.348], [10.014, 3.102, 18.062], [4.827, 3.771, 14.648], [3.226, 10.349, 21.433], [5.627, 8.596, 23.446], [2.181, 8.63, 19.848], [9.731, 3.347, 23.022], [6.845, 5.676, 15.224], [1.812, 5.102, 21.919], [9.813, 8.403, 19.396], [1.714, 6.863, 17.968], [5.513, 10.358, 18.176], [1.816, 1.6, 21.918], [0.695, 6.851, 21.628], [7.018, 9.454, 13.681], [7.066, 1.598, 21.926], [1.873, 1.885, 19.695], [5.995, 8.41, 16.011], [2.731, 8.749, 13.665], [8.388, 6.818, 19.202], [5.951, 3.349, 21.634], [7.254, 5.144, 19.856], [1.815, 8.6, 21.917], [0.7, 10.349, 21.628], [0.377, 5.099, 23.444], [5.624, 5.099, 23.447], [9.541, 6.444, 17.452], [3.326, 3.485, 19.235], [9.729, 6.848, 23.021], [8.477, 10.342, 21.441], [4.482, 8.246, 18.765], [10.632, 5.885, 15.072], [4.402, 1.787, 19.124], [8.531, 10.105, 19.304], [3.224, 3.35, 21.437], [9.734, 10.346, 23.02], [8.437, 5.1, 23.395], [8.44, 1.6, 23.396], [0.876, 8.833, 18.205], [3.184, 5.104, 23.39], [7.07, 2.928, 16.153], [7.83, 1.476, 19.705], [7.064, 8.598, 21.924], [3.219, 6.858, 21.435], [0.698, 3.35, 21.629], [3.187, 1.601, 23.39], [4.476, 6.85, 23.019], [5.627, 1.598, 23.447], [3.201, 6.839, 19.368], [4.488, 5.258, 19.518], [8.437, 8.598, 23.397], [6.572, 7.428, 14.322], [10.167, 2.883, 12.272], [9.804, 7.192, 15.842], [7.835, 3.369, 13.373], [6.624, 6.679, 18.05], [10.24, 0.2, 18.366], [0.312, 10.127, 15.169], [2.314, 10.365, 17.982], [4.575, 4.048, 17.392], [9.707, 5.157, 19.578], [1.316, 0.974, 15.84], [0.966, 9.555, 13.69], [3.546, 3.692, 15.925], [6.638, 3.907, 14.736], [9.2, 0.224, 15.484], [6.056, 8.495, 17.83], [8.501, 0.915, 12.996], [7.606, 9.847, 15.666], [2.033, 3.551, 17.588], [2.274, 4.424, 14.999], [5.924, 5.036, 18.467], [8.444, 7.94, 15.056], [3.022, 0.668, 15.29]]}, "run_times": ["melt and quench of 2 cells with the learned potential PET-MAD, 64 runs (166 atoms): 2,433 to 7,485 s each on 4 vCPUs (AMD EPYC, Intel Xeon).", "r²SCAN relaxation, 128 runs (166 atoms): 93 to 1,123 s each on 16 vCPUs (AMD EPYC, Intel Xeon).", "HSE06 single point, 4 runs (166 atoms): 483 to 681 s each on 16 vCPUs (AMD EPYC)."]}